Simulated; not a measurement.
{"formula": "SnSb4O12", "space_group": "I4/mmm", "property": "orbital make-up of the electronic states", "method": {"name": "r²SCAN, with Löwdin's projections of the states", "program": "our DFT code", "known_error": "In our tests on 61 crystals, our DFT code and VASP agreed within 0.05 eV on a centre and 1 point on a share nine times in ten, but another choice of orbitals often changes a share by 10 to 60% of itself, and typically moves a centre by 0.1 eV, or by 0.3 for an early metal's d and 0.7 for a metal's p."}, "notes": ["Our DFT code projects the states on free atoms' orbitals, made orthogonal by Löwdin's method, and our own script averages over energy, so counts and shares are approximate.", "A shell's centre is the mean energy of the middle 80% of its filled states, over all its element's atoms, and its marks are the means around their 10% and 90% points. Its count includes its share of the bonds, so a formally empty shell has one too.", "What a shell has below the lowest energy that is counted, as in the 2s bands of N, O and F, is left out, so its count can be short.", "Energies are from the valence-band top, and states are counted down to −12 eV, or −17 for Sn 5s and Sb 5s. A shell may have gaps between its marks, so its centre is a mean and needn't be a level. Weight in a distant band can pull a mark far out, and the centre too.", "The shares of the highest filled and the lowest empty state are means over any states that are degenerate with them. Those within 0.3 eV can differ, since a flatter band nearby can outweigh that state.", "The rest of the states lies in shells that aren't named, such as most elements' outer s, or in no orbital, as between the atoms.", "These states are calculated without spin–orbit coupling, which would split Sb 5p and Sn 5p.", "The remaining notes are on the crystal's structure and ground state.", "The gap of an oxide of Zn, Cd, In or tetravalent Sn in r²SCAN is often half the real one."], "structure": {"cell": {"a": 7.697, "c": 7.314}, "sites": [["Sn", "2a", 0, 0, 0], ["Sb", "8f", 0.25, 0.25, 0.25], ["O", "8h", 0.3061, 0.3061, 0], ["O", "16n", 0, 0.2349, 0.1779]], "relaxed_in": "r²SCAN", "starting_structure": "a calculated one from the Alexandria database"}, "values": {"filled_shells": {"Sn 5s": {"electrons_per_atom": 0.7, "centre_eV": -6.99, "lower_mark_eV": -8.1, "upper_mark_eV": -5.9}, "Sn 5p": {"electrons_per_atom": 0.9, "centre_eV": -4.23, "lower_mark_eV": -5.8, "upper_mark_eV": -2.9}, "Sb 5s": {"electrons_per_atom": 0.7, "centre_eV": -8.44, "lower_mark_eV": -10.2, "upper_mark_eV": -4.4}, "Sb 5p": {"electrons_per_atom": 1.1, "centre_eV": -4.97, "lower_mark_eV": -7.6, "upper_mark_eV": -2.3}, "O 2p": {"electrons_per_atom": 5.0, "centre_eV": -2.48, "lower_mark_eV": -6.6, "upper_mark_eV": -0.4}}, "shares_within_0.3_eV_of_the_valence_band_top_percent": {"O 2p": 98, "the rest": 1}, "shares_within_0.3_eV_of_the_conduction_band_bottom_percent": {"O 2p": 33, "Sb 5s": 32, "Sn 5s": 15, "Sb 5p": 1, "the rest": 19}, "shares_of_the_highest_filled_state_percent": {"O 2p": 99, "the rest": 1}, "shares_of_the_lowest_empty_state_percent": {"Sb 5s": 33, "O 2p": 32, "Sn 5s": 16, "the rest": 19}}, "ground_state": {"method": "r²SCAN", "program": "our DFT code", "energy_above_hull_meV_per_atom": 96, "magnetic_order": "none"}, "run_times": {"this_property": ["Our DFT code, r²SCAN single point with density of states (17 atoms, 5×5×5 k-mesh, 11×11×11 k-mesh for the density of states): 18 s on 16 vCPUs (AMD EPYC)."]}}